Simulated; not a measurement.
{"material": "amorphous Sc₀.₇Hf₀.₃O₁.₆₅ on monolayer WS₂", "family": "amorphous insulators on monolayer channels", "design": {"channel": "WS2", "host": "Sc", "guest": "Hf", "share": 0.3, "nitrogen": 0}, "what": "one periodic stack of amorphous Sc₀.₇Hf₀.₃O₁.₆₅ and monolayer WS₂, with two interfaces", "formula": "Hf13Sc30W12H8O75S24", "method": "A stack is periodic, with one perfect trigonal prismatic sheet of 12 formula units between the two faces of a film of the insulator. The film was melted and quenched alone by the learned potential PET-MAD, with every mass set to 25 u, and four hydrogens on each face, which extra anions balance (two H₂O in an oxide). Restraints kept it within 21 Å, the anions apart, and each hydrogen on an anion near its face. That potential, with D3's dispersion, laid the sheet on the film and set the stack's height. Then r²SCAN+rVV10 relaxed its atoms for up to about eight steps at Γ, and r²SCAN at one other k-point lined up the sheet and the film's middle by the potentials at their atoms. The insulator's edges are medians over 6 cells of the glass alone, which PET-MAD quenched and r²SCAN relaxed. They are from PBE0 with 1/ε∞ of exact exchange, in one snapshot of PET-MAD's zero-point and 300 K vibrations. The sheet is cut from the 2H crystal, as r²SCAN+rVV10 relaxes that. Its edges are the free sheet's in HSE06, each moved as spin–orbit coupling moves r²SCAN's. The code is our DFT code, but for the crystal, the spin–orbit shifts and the glass's ε∞, which are VASP's.", "check_against_measurements": {"summary": "This method failed its check, against 20 barriers for holes by photoemission on MoS₂ and WS₂ of one or more layers. A change of insulator was 1.31 eV off (root mean square), where 0.5 was allowed and predicting no change gives 1.28. The values were 1.0 eV off, and the worst, one each of TiO₂ and ZnO, 2.5 eV. Three changes of channel on silica were 0.95 eV off, against 0.57. Six conduction edges by internal photoemission were from 0.4 eV too low to 1.4 eV too high. These figures are from before hydrogen was tethered to the anions in the melt. The channel's gap, which the barrier for electrons subtracts, is unchecked, as are the density, the permittivity and the bonds.", "properties": {}}, "caveats": ["The barriers rest on the dipoles of the film's faces, which the potential and the assumed amount of hydrogen set, and the standard errors leave that out. The potential feels no long-range field, and nothing keeps a film unpolarised. So a stack's barriers are for the film's middle, between faces whose own can differ by 2 eV. An insulator that is grown on a sheet may meet it quite differently, and its screening of the sheet's gap isn't included.", "A stack has a gap if r²SCAN gives it over 0.3 eV at its one k-point. The others are averaged in, and the mean is unsound if they are the majority.", "By our own rule, a cell is partly crystallised if its cations' strongest Bragg peak is over half a perfect crystal's. Glassy ones have 0.15 to 0.4 of it, and some lie between.", "The hybrid's gaps of these glasses can miss those of real films by about 2 eV either way. Silica's is 9.9 eV against a measured 8.9 (Afanas'ev and Stesmans, 2000).", "The quick quench leaves defects in some films, such as molecules of water, or silicon with under four anions."], "this_stack": {"electron_barrier_ev": 1.924, "hole_barrier_ev": 1.955, "r2scan_gap_at_one_k_point_ev": 2.303}, "mean_of_all_stacks": {"electron_barrier_ev": 2.224, "hole_barrier_ev": 1.654, "percent_with_a_gap": 100.0}, "partly_crystallised": false, "strongest_bragg_peak_of_the_cations": 0.291, "closest_pair_across_without_hydrogen": {"atoms": "S–O", "angstrom": 2.74}, "hydrogens_on_no_anion": 0, "oxygens_with_two_or_more_hydrogens": 0, "quench_ps": 14.7, "structure_from_learned_potential": {"lattice_angstrom": [[10.97, 0.0, 0.0], [-5.485, 9.5, 0.0], [0.0, 0.0, 21.863]], "sites_fractional": [["W", 0.1362, 0.6541, 0.07], ["S", 0.804, 0.3212, 0.9976], ["S", 0.8011, 0.3209, 0.141], ["W", 0.3035, 0.9876, 0.0682], ["S", 0.9696, 0.6535, 0.9984], ["S", 0.9686, 0.6536, 0.1404], ["W", 0.1361, 0.1536, 0.0685], ["S", 0.8025, 0.8199, 0.9983], ["S", 0.8022, 0.8192, 0.141], ["W", 0.3008, 0.486, 0.0687], ["S", 0.969, 0.1544, 0.9981], ["S", 0.9699, 0.1534, 0.141], ["W", 0.4695, 0.8222, 0.0692], ["S", 0.1322, 0.4864, 0.9996], ["S", 0.1367, 0.4879, 0.1415], ["W", 0.4685, 0.3199, 0.067], ["S", 0.1352, 0.986, 0.9969], ["S", 0.1368, 0.9875, 0.14], ["W", 0.6377, 0.6533, 0.0687], ["S", 0.3003, 0.3201, 0.9964], ["S", 0.3033, 0.3207, 0.1397], ["W", 0.8033, 0.9865, 0.0695], ["S", 0.4703, 0.6558, 0.9991], ["S", 0.4707, 0.6535, 0.1386], ["W", 0.6358, 0.1548, 0.0685], ["S", 0.3023, 0.8187, 0.9974], ["S", 0.3037, 0.8225, 0.1407], ["W", 0.8013, 0.4862, 0.069], ["S", 0.4697, 0.1533, 0.9958], ["S", 0.4693, 0.1552, 0.1395], ["W", 0.9691, 0.8203, 0.0691], ["S", 0.6369, 0.4881, 0.9962], ["S", 0.633, 0.4846, 0.139], ["W", 0.9683, 0.3203, 0.0703], ["S", 0.6371, 0.9874, 0.9984], ["S", 0.6364, 0.9886, 0.1397], ["O", 0.6716, 0.7437, 0.7537], ["Sc", 0.0782, 0.9266, 0.837], ["O", 0.1167, 0.5155, 0.3229], ["Sc", 0.7592, 0.9891, 0.3309], ["O", 0.0616, 0.2442, 0.6733], ["Sc", 0.0418, 0.132, 0.7482], ["O", 0.5303, 0.1459, 0.8313], ["O", 0.9944, 0.8071, 0.4704], ["O", 0.2675, 0.3631, 0.3341], ["O", 0.3183, 0.2557, 0.4378], ["Sc", 0.1795, 0.8178, 0.5009], ["O", 0.6794, 0.4712, 0.3783], ["O", 0.3165, 0.9847, 0.448], ["O", 0.1217, 0.5623, 0.7743], ["O", 0.6433, 0.9734, 0.2653], ["Sc", 0.3427, 0.5705, 0.3382], ["Sc", 0.2358, 0.7787, 0.7485], ["Sc", 0.3788, 0.3326, 0.6444], ["Sc", 0.9823, 0.9429, 0.5321], ["O", 0.108, 0.6728, 0.569], ["O", 0.7832, 0.5252, 0.5233], ["O", 0.9544, 0.7021, 0.3524], ["O", 0.5419, 0.9157, 0.7307], ["Hf", 0.9147, 0.2483, 0.6182], ["O", 0.7971, 0.3522, 0.632], ["O", 0.4992, 0.8275, 0.6142], ["Hf", 0.7054, 0.9102, 0.5819], ["Sc", 0.4324, 0.687, 0.8672], ["Sc", 0.6063, 0.7277, 0.4557], ["Sc", 0.9385, 0.547, 0.7858], ["Sc", 0.3275, 0.0623, 0.3629], ["Sc", 0.4768, 0.916, 0.4415], ["O", 0.1376, 0.0361, 0.3515], ["O", 0.7267, 0.0766, 0.6388], ["Sc", 0.1377, 0.2069, 0.3872], ["O", 0.875, 0.296, 0.5302], ["Hf", 0.7757, 0.8907, 0.8254], ["O", 0.4747, 0.2434, 0.3326], ["O", 0.2983, 0.9036, 0.6641], ["O", 0.1947, 0.1475, 0.8237], ["O", 0.4485, 0.3522, 0.8427], ["O", 0.011, 0.7088, 0.8512], ["O", 0.3423, 0.7938, 0.833], ["O", 0.9656, 0.8885, 0.6309], ["O", 0.2519, 0.151, 0.6976], ["Hf", 0.6559, 0.2624, 0.3754], ["Sc", 0.6754, 0.1137, 0.776], ["Hf", 0.1327, 0.6882, 0.3505], ["Sc", 0.2907, 0.6648, 0.5828], ["O", 0.9077, 0.0815, 0.5617], ["Sc", 0.9416, 0.3322, 0.3474], ["O", 0.7837, 0.3198, 0.3038], ["O", 0.5716, 0.384, 0.6103], ["O", 0.3507, 0.7896, 0.5093], ["O", 0.0522, 0.3142, 0.4327], ["Hf", 0.2743, 0.3664, 0.8463], ["O", 0.3733, 0.6925, 0.2621], ["O", 0.4269, 0.5504, 0.4218], ["O", 0.7993, 0.3395, 0.7597], ["Hf", 0.5036, 0.0121, 0.6489], ["O", 0.9564, 0.9118, 0.7655], ["O", 0.0823, 0.6425, 0.4405], ["Sc", 0.0404, 0.4577, 0.4834], ["Hf", 0.7333, 0.6435, 0.3148], ["Sc", 0.4577, 0.3997, 0.3684], ["O", 0.5128, 0.5882, 0.5332], ["O", 0.3945, 0.553, 0.7888], ["O", 0.3122, 0.2742, 0.559], ["Sc", 0.9708, 0.5792, 0.6334], ["Hf", 0.8539, 0.5916, 0.4379], ["Sc", 0.1683, 0.9732, 0.646], ["O", 0.6504, 0.9461, 0.4983], ["O", 0.7531, 0.708, 0.4129], ["O", 0.3293, 0.7559, 0.3766], ["O", 0.5895, 0.8465, 0.3842], ["O", 0.9731, 0.1676, 0.3158], ["Hf", 0.6799, 0.3882, 0.6987], ["O", 0.5299, 0.5702, 0.3086], ["O", 0.5431, 0.1631, 0.7139], ["Sc", 0.4648, 0.8861, 0.3031], ["O", 0.9269, 0.9365, 0.8821], ["O", 0.0247, 0.7002, 0.7133], ["O", 0.2541, 0.9615, 0.7847], ["O", 0.7842, 0.5541, 0.2503], ["O", 0.3691, 0.5058, 0.6635], ["O", 0.7931, 0.585, 0.6497], ["Hf", 0.3816, 0.1744, 0.7786], ["O", 0.6222, 0.6983, 0.8662], ["O", 0.4965, 0.3722, 0.7294], ["O", 0.833, 0.8565, 0.3121], ["O", 0.5009, 0.1186, 0.5757], ["O", 0.5762, 0.2459, 0.4679], ["Sc", 0.8437, 0.755, 0.7012], ["Sc", 0.6775, 0.5991, 0.5776], ["O", 0.0608, 0.4608, 0.6448], ["O", 0.1872, 0.9853, 0.5534], ["Sc", 0.6795, 0.3116, 0.5489], ["O", 0.6713, 0.7461, 0.6415], ["O", 0.7725, 0.7973, 0.531], ["Sc", 0.5843, 0.5447, 0.8019], ["O", 0.2883, 0.5098, 0.9007], ["O", 0.7741, 0.1468, 0.3936], ["Hf", 0.509, 0.7254, 0.6973], ["O", 0.7587, 0.5565, 0.7653], ["O", 0.8402, 0.0744, 0.7743], ["O", 0.6398, 0.9631, 0.8556], ["O", 0.301, 0.6772, 0.6894], ["O", 0.8656, 0.4139, 0.419], ["O", 0.5071, 0.043, 0.3647], ["O", 0.9654, 0.0357, 0.4444], ["O", 0.254, 0.8825, 0.2966], ["Sc", 0.3717, 0.1522, 0.5091], ["Sc", 0.3372, 0.4277, 0.4998], ["Sc", 0.9601, 0.8859, 0.3869], ["O", 0.206, 0.4865, 0.533], ["Sc", 0.8591, 0.1331, 0.4716], ["O", 0.1269, 0.3254, 0.7851], ["Hf", 0.1849, 0.4642, 0.7133], ["H", 0.2083, 0.8999, 0.2627], ["H", 0.0174, 0.1698, 0.2774], ["H", 0.427, 0.6803, 0.2301], ["H", 0.7855, 0.4674, 0.2599], ["H", 0.3987, 0.8947, 0.8382], ["H", 0.0235, 0.6863, 0.8927], ["H", 0.5409, 0.1733, 0.8737], ["H", 0.6504, 0.9962, 0.8975]]}, "structure_after_r2scan": {"lattice_angstrom": [[10.97, 0.0, 0.0], [-5.485, 9.5, 0.0], [0.0, 0.0, 21.863]], "sites_fractional": [["W", 0.1127, 0.5791, 0.0715], ["S", 0.7806, 0.2466, 0.0011], ["S", 0.7772, 0.2454, 0.1454], ["W", 0.2801, 0.9137, 0.0705], ["S", 0.9453, 0.5787, 0.0002], ["S", 0.9481, 0.58, 0.1437], ["W", 0.113, 0.0807, 0.0717], ["S", 0.7802, 0.7459, 0.0005], ["S", 0.7819, 0.7481, 0.1446], ["W", 0.2791, 0.413, 0.0725], ["S", 0.9458, 0.0822, 0.0012], ["S", 0.9467, 0.0786, 0.1449], ["W", 0.4462, 0.746, 0.0717], ["S", 0.1092, 0.4091, 0.0019], ["S", 0.1136, 0.4146, 0.1451], ["W", 0.4463, 0.2471, 0.0712], ["S", 0.1124, 0.9138, 0.9994], ["S", 0.1147, 0.914, 0.1431], ["W", 0.6159, 0.5803, 0.0735], ["S", 0.2789, 0.2483, 0.9993], ["S", 0.28, 0.2463, 0.1437], ["W", 0.7805, 0.9128, 0.0721], ["S", 0.4504, 0.5793, 0.0026], ["S", 0.447, 0.5799, 0.144], ["W", 0.613, 0.0798, 0.0722], ["S", 0.2796, 0.7455, 0.9991], ["S", 0.2789, 0.7475, 0.1424], ["W", 0.7795, 0.4127, 0.0729], ["S", 0.4479, 0.081, 0.9993], ["S", 0.4454, 0.0795, 0.1433], ["W", 0.9467, 0.7463, 0.072], ["S", 0.6149, 0.4148, 0.0004], ["S", 0.6116, 0.4106, 0.1444], ["W", 0.945, 0.246, 0.0743], ["S", 0.6138, 0.9131, 0.0004], ["S", 0.6123, 0.9117, 0.1429], ["O", 0.671, 0.7579, 0.7535], ["Sc", 0.0796, 0.9427, 0.8369], ["O", 0.1284, 0.5427, 0.3224], ["Sc", 0.7706, 0.0146, 0.3299], ["O", 0.0649, 0.2632, 0.6718], ["Sc", 0.0424, 0.1471, 0.7461], ["O", 0.5331, 0.1644, 0.8288], ["O", 0.0016, 0.8305, 0.4689], ["O", 0.2763, 0.3878, 0.3337], ["O", 0.3271, 0.2799, 0.4367], ["Sc", 0.1858, 0.8412, 0.5006], ["O", 0.6885, 0.4951, 0.3774], ["O", 0.3231, 0.0068, 0.4473], ["O", 0.1251, 0.5797, 0.7735], ["O", 0.6554, 0.009, 0.2655], ["Sc", 0.3537, 0.5957, 0.3379], ["Sc", 0.2363, 0.7967, 0.7465], ["Sc", 0.3838, 0.3533, 0.6435], ["Sc", 0.988, 0.9651, 0.5307], ["O", 0.1113, 0.6945, 0.568], ["O", 0.7931, 0.5488, 0.5234], ["O", 0.962, 0.7236, 0.3508], ["O", 0.5468, 0.9363, 0.7295], ["Hf", 0.9193, 0.2689, 0.6172], ["O", 0.8024, 0.373, 0.6316], ["O", 0.5047, 0.8479, 0.6133], ["Hf", 0.7109, 0.932, 0.5808], ["Sc", 0.4242, 0.6965, 0.8663], ["Sc", 0.6161, 0.7522, 0.4538], ["Sc", 0.9414, 0.5643, 0.7859], ["Sc", 0.3367, 0.0867, 0.3619], ["Sc", 0.4825, 0.9383, 0.4413], ["O", 0.1463, 0.0598, 0.3507], ["O", 0.7306, 0.0978, 0.6378], ["Sc", 0.1457, 0.2304, 0.3866], ["O", 0.8808, 0.3186, 0.5294], ["Hf", 0.7745, 0.9058, 0.8252], ["O", 0.4842, 0.2676, 0.3316], ["O", 0.3024, 0.9205, 0.6618], ["O", 0.1935, 0.1617, 0.8232], ["O", 0.4472, 0.3672, 0.8424], ["O", 0.0325, 0.7298, 0.8501], ["O", 0.3455, 0.8134, 0.8321], ["O", 0.97, 0.9089, 0.6309], ["O", 0.2565, 0.1706, 0.6962], ["Hf", 0.6653, 0.2856, 0.3742], ["Sc", 0.6801, 0.1326, 0.774], ["Hf", 0.1427, 0.7133, 0.351], ["Sc", 0.2936, 0.6876, 0.5832], ["O", 0.9136, 0.1036, 0.5609], ["Sc", 0.9524, 0.3578, 0.3458], ["O", 0.7947, 0.3469, 0.3028], ["O", 0.577, 0.4044, 0.6096], ["O", 0.3571, 0.814, 0.5099], ["O", 0.0598, 0.3373, 0.4323], ["Hf", 0.2716, 0.3803, 0.845], ["O", 0.3985, 0.7206, 0.2611], ["O", 0.4364, 0.5753, 0.4209], ["O", 0.8035, 0.3575, 0.758], ["Hf", 0.5077, 0.0324, 0.647], ["O", 0.9569, 0.9269, 0.766], ["O", 0.0901, 0.6662, 0.4402], ["Sc", 0.0471, 0.4809, 0.4829], ["Hf", 0.7425, 0.6655, 0.3134], ["Sc", 0.4667, 0.4234, 0.3675], ["O", 0.5206, 0.6108, 0.532], ["O", 0.3914, 0.5654, 0.7903], ["O", 0.3194, 0.2977, 0.5579], ["Sc", 0.9721, 0.5974, 0.6316], ["Hf", 0.8615, 0.6145, 0.4372], ["Sc", 0.1734, 0.9926, 0.6448], ["O", 0.6569, 0.9692, 0.4973], ["O", 0.7619, 0.7312, 0.4117], ["O", 0.3392, 0.7798, 0.3766], ["O", 0.5987, 0.8718, 0.3822], ["O", 0.9835, 0.1921, 0.3153], ["Hf", 0.6832, 0.4075, 0.698], ["O", 0.5399, 0.5943, 0.3085], ["O", 0.5462, 0.1829, 0.7117], ["Sc", 0.4766, 0.9129, 0.303], ["O", 0.9208, 0.9393, 0.8823], ["O", 0.027, 0.7156, 0.7118], ["O", 0.2553, 0.98, 0.7818], ["O", 0.7838, 0.5695, 0.2476], ["O", 0.3755, 0.5263, 0.664], ["O", 0.7948, 0.604, 0.6501], ["Hf", 0.3829, 0.192, 0.7773], ["O", 0.6158, 0.7153, 0.8662], ["O", 0.5007, 0.3927, 0.7293], ["O", 0.8408, 0.8784, 0.3108], ["O", 0.5062, 0.1407, 0.5743], ["O", 0.5836, 0.2703, 0.4667], ["Sc", 0.8461, 0.7744, 0.7008], ["Sc", 0.6841, 0.6217, 0.5767], ["O", 0.0676, 0.4832, 0.6427], ["O", 0.1925, 0.0083, 0.5526], ["Sc", 0.6867, 0.3341, 0.5479], ["O", 0.6787, 0.769, 0.6409], ["O", 0.7793, 0.8197, 0.5301], ["Sc", 0.5841, 0.5594, 0.8017], ["O", 0.2814, 0.5192, 0.9016], ["O", 0.7834, 0.1718, 0.3922], ["Hf", 0.514, 0.7466, 0.6959], ["O", 0.7624, 0.575, 0.7665], ["O", 0.8428, 0.0898, 0.7727], ["O", 0.6484, 0.9907, 0.8547], ["O", 0.306, 0.6968, 0.6892], ["O", 0.8744, 0.4371, 0.4182], ["O", 0.5153, 0.0671, 0.3654], ["O", 0.9696, 0.0571, 0.4426], ["O", 0.2648, 0.9052, 0.296], ["Sc", 0.3789, 0.1757, 0.5079], ["Sc", 0.3442, 0.4519, 0.4986], ["Sc", 0.9687, 0.908, 0.3852], ["O", 0.2144, 0.5123, 0.5318], ["Sc", 0.8661, 0.1564, 0.4706], ["O", 0.1276, 0.3401, 0.7826], ["Hf", 0.1881, 0.4827, 0.7122], ["H", 0.2165, 0.9208, 0.2624], ["H", 0.0286, 0.1917, 0.2774], ["H", 0.4658, 0.7097, 0.2367], ["H", 0.79, 0.486, 0.2593], ["H", 0.4077, 0.9138, 0.8363], ["H", 0.0998, 0.7208, 0.8755], ["H", 0.5441, 0.1904, 0.8714], ["H", 0.6492, 0.0177, 0.8968]]}, "definitions": "The barrier for holes is the channel's valence edge less the insulator's, and that for electrons is the insulator's conduction edge less the channel's. By our own rule, the glass's valence edge passes over one filled level for every 20 anions, which in oxides usually puts it 0.2 to 0.7 eV under the highest, and with nitrogen can put it further. Its conduction edge passes over up to as many empty levels that are spread over fewer than ten atoms.", "run_times": ["r²SCAN and HSE06 on the channel in our DFT code, 2 runs (3 to 12 atoms): 22 to 28 s each on 16 vCPUs (AMD EPYC, Intel Xeon).", "melt, quench and vibrations of the glass with PET-MAD, 6 runs (106 atoms): 2,144 to 2,496 s each on 4 vCPUs (AMD EPYC).", "r²SCAN relaxation of the glass in our DFT code, 6 runs (106 atoms): 123 to 432 s each on 16 vCPUs (AMD EPYC).", "levels of the glass in our DFT code, once with HSE06 and twice with dielectric-dependent PBE0, 6 runs (106 atoms): 331 to 593 s each on 16 vCPUs (AMD EPYC).", "melt and quench of the film with PET-MAD, 16 runs (126 atoms): 1,085 to 2,797 s each on 4 vCPUs (AMD EPYC, Intel Xeon).", "relaxation of the sheet on the film with PET-MAD and D3, 16 runs (162 atoms): 327 to 798 s each on 4 vCPUs (AMD EPYC, Intel Xeon).", "r²SCAN+rVV10 relaxation of the stack in our DFT code, 16 runs (162 atoms): 75 to 151 s each on 16 vCPUs (AMD EPYC, Intel Xeon)."]}